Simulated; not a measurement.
{"property": "how strain changes a hop's barrier", "host": "4H-SiC", "formula": "SiC", "defect": "Te on a site of Si paired with a vacancy of Si", "symbol": "Te_Si–v_Si", "method": "Plane-wave PAW DFT, in a supercell of 160 sites with one k-point away from Γ, Gaussian smearing of 0.01 eV and no symmetry, at 0 K and without vibrations, dispersion or spin–orbit coupling. The starts are the lowest form and the highest saddle of the lowest path for long-range travel that a search with elastic bands had found in r²SCAN, without strain and with an older build. That path keeps the vacancy within 4.4 Å of the guest. r²SCAN relaxed the atoms to 0.005 eV/Å without strain, and to 0.01 at each strain of the series. The saddle, to twice those forces, came from a minimum-mode search that tested its curvature and order once but not its ends, and was mostly followed by relaxations across that mode and our own Newton steps along it. HSE06, PBEsol and DD-r²SCAN each moved the atoms again, without strain. Each method has its own lattice and elastic constants, and its cutoff's middle is 450 eV in r²SCAN, 390 eV in HSE06, 390 eV in PBEsol and 450 eV in DD-r²SCAN. DD-r²SCAN is a dielectric-dependent global hybrid on r²SCAN, whose 15.1% of exact exchange is the inverse of r²SCAN's optical permittivity. Each relaxed cell was searched for lower electronic states, with an open shell's net spin held. A strained one starts from the unstrained structure and magnetic order, so another form may come lower under strain. Dipoles come from the stress less the perfect supercell's, averaged over the defect's own symmetry. Charged formation energies have Kumagai and Oba's correction, with r²SCAN's static permittivity and its slope in the strain. Their dipoles take the band edge's own slope, in place of the program's estimated offset. A barrier is a plain difference of energies.", "known_error": "This kind missed its check against measurements. The main methods missed five measured migration volumes, all small, by 93% of their mean size on average. Only one was in a host with a gap, germanium, where r²SCAN has the right sign but over twice the size. No saddle's anisotropy was checked. A migration volume can depend on the supercell's size, mostly in oxides and Ge. In r²SCAN a larger supercell changed 13 of 77 migration volumes by over 10% and 0.5 Å³, with a median of 19% among those. Ten of them were among the 32 in oxides, and two among the five in Ge.", "definitions": "Strain and stress are positive in tension. The conventional cell's a lies along x and its b in the plane of x and y, and tensors are listed as xx, yy, zz, yz, xz and xy. The elastic dipole is minus the formation energy's slope in the strain, with the atoms' chemical potentials fixed. The relaxation volume is that energy's slope in the pressure, where 1 Å³ is 6.24 meV/GPa. It's the crystal's change of volume at a fixed number of sites. An atom's listed neighbours are only its nearest, and may leave out bonds that are over about a tenth longer. So these volumes and the series leave out the new site that a vacancy's atom may take elsewhere, which its formation volume and enthalpy would include. A charged defect's values depend on where its electrons go, and have the Fermi level tied to the valence band's top unless they name the conduction band. Where a strain splits either edge, dipoles and slopes take its mean. The barrier is the saddle's energy over the lowest form's, which needn't lie beside it, and leaves out the defect's formation. The migration dipole is the saddle's less the mean over the lowest form's orientations, and a positive migration volume means that pressure raises the barrier. Under biaxial strain the crystal is a film on the named plane with a free face, and under uniaxial stress a bar along the named direction with free sides, both by linear elasticity. Slopes are for the printed orientation under each equivalent plane or direction. The series takes at each sign the one that lowers the energy most, as if the defect could turn, and does so for the form and the saddle separately, so it gives the easiest copy of this hop, which needn't be enough for long-range travel. The barrier's slopes hold only while a strain splits the lowest form's orientations by less than kT.", "notes": ["Another form lay within 0.15 eV of the lowest, and could fall below it under strain.", "This charge needn't be the stable one at a given Fermi level.", "The series changes the barrier by more than the margin at which the search met another saddle on this path. No such rival was strained, so at the larger strains this needn't be the barrier to travel.", "Without strain, one such path runs only within one plane, or any equivalent one, and the search found none as low that spreads further.", "All the methods share a supercell and k-point that needn't have the host's symmetry. Where an unpaired electron has nearly equal orbitals to choose from, that can pick one or turn the dipole.", "PBEsol has no value for the saddle, since an atom moved 0.42 Å from r²SCAN's structure."], "host_crystal": {"space_group": "P6_3mc", "a_b_c_Å": {"r²SCAN": [3.078, 3.078, 10.077], "HSE06": [3.073, 3.073, 10.056], "PBEsol": [3.078, 3.078, 10.075], "DD-r²SCAN": [3.069, 3.069, 10.048]}, "volume_per_atom_Å3": {"r²SCAN": 10.33, "HSE06": 10.28, "PBEsol": 10.33, "DD-r²SCAN": 10.25}, "bulk_modulus_GPa": {"r²SCAN": 227, "HSE06": 233, "PBEsol": 222, "DD-r²SCAN": 235}, "elastic_constants_in_r²SCAN_GPa": {"C11": 524, "C12": 108, "C13": 51, "C33": 573, "C44": 172, "C66": 208}, "band_gap_eV": {"r²SCAN": 2.61, "HSE06": 3.15, "PBEsol": 2.12, "DD-r²SCAN": 3.51}, "gap_under_pressure_meV_per_GPa": {"r²SCAN": 2.2, "HSE06": 2.4, "PBEsol": 1.1, "DD-r²SCAN": 3.0}}, "lowest_form": {"charge": 1, "net_spin_μB": 1, "structure_in_r²SCAN": {"point_group_within_0.04_Å": "m", "in_words": "One Te has 3 C at 2.08 to 2.10 Å, and lies 0.17 Å from a site of Si, which in the perfect crystal has 4 neighbours at a mean 1.89 Å. One C has 3 C at 1.58 to 1.59 Å, and lies 0.44 Å from a site of Si, which in the perfect crystal has 4 neighbours at a mean 1.89 Å. A site of C, which in the perfect crystal has 4 neighbours at a mean 1.89 Å, is empty, with 1 Te at 1.72 Å, 2 Si at 1.85 Å and 1 C at 2.33 Å from its middle. The largest moments, in μB, are 0.48 on C.", "nearest_atoms_Å": ["C 0.00 1.45 1.09", "Te 0.00 -0.70 -1.41", "C -1.35 1.89 0.40", "C 1.36 1.90 0.40", "C 0.00 1.11 2.64", "Si -1.39 -1.73 1.05", "Si 1.39 -1.73 1.06", "C 1.65 0.22 -2.28", "C -1.65 0.22 -2.28", "C 0.00 -2.63 -2.25"]}, "Bader_charges_and_volumes_in_r²SCAN": "Te +1.19 e and 17.9 Å³; C -0.09 e and 9.0 Å³; the perfect host's C -2.89 e and 16.4 Å³; the perfect host's Si +2.89 e and 4.2 Å³", "elastic_dipole_eV": {"r²SCAN": [-16.3, 12.7, 2.3, 1.5, 0.0, 0.0], "HSE06": [-18.4, 11.5, 2.0, 1.7, 0.0, 0.0], "PBEsol": [-16.1, 10.4, 0.6, 1.5, 0.0, 0.0], "DD-r²SCAN": [-17.9, 12.4, 2.6, 1.6, 0.0, 0.0]}, "relaxation_volume_Å3": {"r²SCAN": -0.3, "HSE06": -1.1, "PBEsol": -1.2, "DD-r²SCAN": -0.6}, "relaxation_volume_with_the_Fermi_level_at_the_conduction_band_Å3": {"r²SCAN": 0.1, "HSE06": -0.7, "PBEsol": -1.0, "DD-r²SCAN": -0.1}}, "saddle": {"charge": 1, "net_spin_μB": 1, "structure_in_r²SCAN": {"point_group_within_0.04_Å": "1", "in_words": "One Te has 4 C at 2.04 to 2.07 Å, and lies on a site of Si, which in the perfect crystal has 4 neighbours at a mean 1.89 Å. One Si lies between the sites, with 3 C at 1.78 to 1.98 Å and 1 Si at 2.44 Å. A site of Si, which in the perfect crystal has 4 neighbours at a mean 1.89 Å, is empty, with 4 C at 1.96 to 2.11 Å from its middle. A site of Si, which in the perfect crystal has 4 neighbours at a mean 1.89 Å, is empty, with 4 C at 1.86 to 2.07 Å from its middle. The largest moments, in μB, are 0.56 on C, 0.49 on C and -0.45 on C.", "nearest_atoms_Å": ["Si -0.07 -0.77 -0.50", "Te 1.03 1.41 1.82", "C -0.34 0.73 -1.40", "C 0.95 -0.53 1.18", "C 0.96 -2.17 -1.28", "C -1.89 -2.17 -1.29", "C -1.95 -0.33 1.33", "C -0.61 2.43 1.17", "C 2.71 2.41 1.17", "C 2.73 0.68 -1.36", "C 1.05 1.45 3.89", "C -3.71 0.67 -1.36", "Si -0.51 -3.17 -0.68"]}, "Bader_charges_and_volumes_in_r²SCAN": "Te +1.62 e and 15.3 Å³; Si +2.61 e and 5.7 Å³", "elastic_dipole_eV": {"r²SCAN": [4.4, 26.4, 17.1, -4.1, -2.0, -1.0], "HSE06": [4.5, 25.9, 17.1, -3.8, -2.3, -1.3], "DD-r²SCAN": [6.0, 26.5, 17.9, -3.8, -2.3, -1.4]}, "relaxation_volume_Å3": {"r²SCAN": 11.3, "HSE06": 10.9, "DD-r²SCAN": 11.5}, "relaxation_volume_with_the_Fermi_level_at_the_conduction_band_Å3": {"r²SCAN": 11.6, "HSE06": 11.3, "DD-r²SCAN": 11.9}}, "hop": {"largest_moves_between_its_ends": "Si by (3.1, 0.0, -0.1) Å", "barrier_eV": {"r²SCAN": 5.64, "HSE06": 6.24, "DD-r²SCAN": 5.81}, "migration_dipole_eV": {"r²SCAN": [6.2, 28.3, 14.8, -4.1, -2.0, -1.0], "HSE06": [8.0, 29.4, 15.1, -3.8, -2.3, -1.3], "DD-r²SCAN": [8.8, 29.2, 15.3, -3.8, -2.3, -1.4]}, "migration_volume_Å3": {"r²SCAN": 11.6, "HSE06": 12.1, "DD-r²SCAN": 12.1}, "slopes_of_the_barrier": {"meV_per_%_of_biaxial_strain": {"(0 0 1)": {"r²SCAN": -319, "HSE06": -344, "DD-r²SCAN": -352}}, "meV_per_%_of_strain_under_uniaxial_stress": {"[1 0 0]": {"r²SCAN": 5, "HSE06": -7, "DD-r²SCAN": -18}, "[1 1 0]": {"r²SCAN": -184, "HSE06": -187, "DD-r²SCAN": -187}, "[0 1 0]": {"r²SCAN": -204, "HSE06": -214, "DD-r²SCAN": -217}}}, "classical_rates_with_an_assumed_prefactor_of_1e13_per_s": {"at_400_°C": {"log10_of_hops_per_s": {"r²SCAN": -29.2, "HSE06": -33.7, "DD-r²SCAN": -30.5}, "factor_at_1_GPa_of_pressure": {"r²SCAN": 0.29, "HSE06": 0.27, "DD-r²SCAN": 0.27}, "range_of_the_methods_in_decades": 4.5}, "at_1000_°C": {"log10_of_hops_per_s": {"r²SCAN": -9.3, "HSE06": -11.7, "DD-r²SCAN": -10.0}, "factor_at_1_GPa_of_pressure": {"r²SCAN": 0.52, "HSE06": 0.5, "DD-r²SCAN": 0.5}, "range_of_the_methods_in_decades": 2.4}}}, "agreement_of_the_methods": "Each of the defect's volumes and slopes has 3 to 4 methods. Of the 9 that aren't close to zero, they differ on the sign of 2 (the volume of the lowest form at the conduction band and the uniaxial slope for the barrier on [1 0 0]), and their range is a median 6% of the largest size.", "series_in_r²SCAN": {"hydrostatic_pressure": {"volume_change_%": [-1.5, 0.0, 1.5], "pressure_GPa": [3.51, 0.0, -3.3], "lowest_form": {"mean_distance_from_Te_to_its_3_nearest_C_Å": [2.078, 2.087, 2.096]}, "saddle": {"mean_distance_from_Te_to_its_4_nearest_C_Å": [2.043, 2.054, 2.066], "mean_distance_from_an_empty_site_of_Si_to_its_neighbours_less_any_that_has_left_its_site_Å": [1.974, 1.99, 2.005]}, "barrier_eV": [5.892, 5.64, 5.399]}, "biaxial_strain_on_(0 0 1)": {"strain_%": [-2.0, -1.0, 0.0, 1.0, 2.0], "stress_GPa": [-13.58, -6.51, 0.0, 5.98, 11.45], "volume_change_per_unit_strain": 1.82, "lowest_form": {"mean_distance_from_Te_to_its_3_nearest_C_Å": [2.055, 2.07, 2.087, 2.106, 2.126]}, "saddle": {"mean_distance_from_Te_to_its_4_nearest_C_Å": [2.028, 2.041, 2.054, 2.069, 2.082], "mean_distance_from_an_empty_site_of_Si_to_its_neighbours_less_any_that_has_left_its_site_Å": [1.946, 1.969, 1.99, 2.009, 2.027]}, "barrier_eV": [6.296, 5.966, 5.64, 5.332, 5.051]}, "uniaxial_stress_along_[1 0 0]_unless_another_is_named": {"strain_%": [-1.0, 0.0, 1.0], "stress_GPa": [-5.12, 0.0, 4.86], "volume_change_per_unit_strain": 0.73, "lowest_form": {"direction": ["[1 0 0]", null, "[1 1 0]"], "mean_distance_from_Te_to_its_3_nearest_C_Å": [2.08, 2.087, 2.094]}, "saddle": {"direction": ["[1 0 0]", null, "[0 1 0]"], "mean_distance_from_Te_to_its_4_nearest_C_Å": [2.049, 2.054, 2.06], "mean_distance_from_an_empty_site_of_Si_to_its_neighbours_less_any_that_has_left_its_site_Å": [1.982, 1.99, 1.997]}, "barrier_eV": [5.811, 5.64, 5.524]}}, "run_times": ["r²SCAN relaxation and search for lower states of the perfect supercell, in the DFT code (160 atoms): 68 s on 8 vCPUs (AMD EPYC).", "r²SCAN relaxation and search for lower states, in the DFT code (159 atoms): 662 s on 8 vCPUs (Intel Xeon).", "r²SCAN relaxations and searches for lower states under strain of the perfect supercell, in the DFT code, 5 runs (160 atoms): 83 to 167 s each on 8 vCPUs (AMD EPYC).", "r²SCAN relaxations and searches for lower states under strain, in the DFT code (159 atoms): 2,232 s on 8 vCPUs (Intel Xeon).", "r²SCAN saddle search and search for lower states, in the DFT code (159 atoms): 1,720 s on 8 vCPUs (Intel Xeon).", "r²SCAN saddle searches and searches for lower states under strain, in the DFT code (159 atoms): 5,194 s on 8 vCPUs (Intel Xeon).", "HSE06 relaxation and search for lower states of the perfect supercell, in the DFT code (160 atoms): 23 s on one H100.", "HSE06 relaxation and search for lower states, in the DFT code (159 atoms): 22 s on one H100.", "HSE06 saddle search and search for lower states, in the DFT code (159 atoms): 85 s on one H100.", "PBEsol relaxation and search for lower states of the perfect supercell, in the DFT code (160 atoms): 33 s on 8 vCPUs (AMD EPYC).", "PBEsol relaxation and search for lower states, in the DFT code (159 atoms): 181 s on 8 vCPUs (Intel Xeon).", "PBEsol saddle search and search for lower states, in the DFT code (159 atoms): 685 s on 8 vCPUs (AMD EPYC).", "DD-r²SCAN relaxation and search for lower states of the perfect supercell, in the DFT code (160 atoms): 25 s on one H200.", "DD-r²SCAN relaxation and search for lower states, in the DFT code (159 atoms): 26 s on one H100.", "DD-r²SCAN saddle search and search for lower states, in the DFT code (159 atoms): 50 s on one H100."]}